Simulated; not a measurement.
{"formula": "MgCoRhGa", "space_group": "F-43m", "property": "magnetic moments under pressure", "method": {"name": "r²SCAN, from cells of slightly less and more volume with the shape and atoms relaxed, at 0 K", "program": "dft", "known_error": "In our tests of r²SCAN on three strongly magnetic metals, the net moment's fall with pressure was within 12% of the measured one in two of them, but three times too small in YFe₂, and in 29 crystals whose d ln m/d ln V was 1 or more, another meta-GGA found no magnetic order in half, and typically differed by a factor of two in the rest."}, "notes": ["The remaining notes are on the crystal's structure and ground state.", "r²SCAN puts the magnetic metals Cr, Fe and Co too low in energy beside many of their compounds, so one that has been made can seem unstable, most of all where that element is among its competing phases.", "r²SCAN can give a metal moments that are too large, or that the real one lacks, and can choose the wrong order."], "values": {"log_moment_slope_with_log_volume": 1.8, "hydrostatic_bulk_modulus_GPa": 136}, "structure": {"cell": {"a": 5.993}, "sites": [["Mg", "4a", 0, 0, 0], ["Co", "4c", 0.25, 0.25, 0.25], ["Rh", "4d", 0.75, 0.75, 0.75], ["Ga", "4b", 0.5, 0.5, 0.5]], "relaxed_in": "r²SCAN", "starting_structure": "a calculated one from the Open Quantum Materials Database"}, "ground_state": {"method": "r²SCAN", "program": "dft", "energy_above_hull_meV_per_atom": 82, "magnetic_order": "antiferromagnetic"}, "notes_on_the_results": {"notes": ["With 2% less and more volume (steps of 0.02 in ln V), and the shape and atoms relaxed, in the same magnetic order, the pressure changes by +2.85 and −2.60 GPa, which is a bulk modulus of 136 GPa.", "The integral of the spin density's size, which is 0.42 μB per atom, changes by −3.73% when squeezed and by +3.48% when stretched, so d ln m/d ln V is 1.80."]}, "run_times": {"this_property": ["r²SCAN relaxation in a fixed cell, 5 runs (8 atoms, 864 k-points, spin-polarised): from 24 s to 47 s (both of those: 1 step) on 16 vCPUs (Intel Xeon), summing to 3.0 min."]}}